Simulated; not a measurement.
{"formula": "Ru2Rh3", "space_group": "C2/m", "property": "optical response and colour of a metal", "method": {"name": "r²SCAN", "program": "dft", "known_error": "In our tests on 21 metals, its reflectance near 633 nm missed the measured one by 4 percentage points in the median, but by 19 to 28 in copper, TiN and AuAl₂, and in an earlier test by 38 in VN."}, "notes": ["The spectrum is that of independent particles, without local fields or spin–orbit coupling. The free electrons' damping isn't calculated, but taken as 0.1 eV. The transitions between bands are smeared by 0.1 eV, and their lifetimes, which would smooth peaks and dips, are left out.", "A reflectance is a flat surface's at normal incidence, and the colour is that of its mirror reflection in daylight. They and ε are means over polarisations. The film is free-standing and has that mean ε, and the sunlight is AM1.5G. The sphere is far smaller than the wavelength, and a value for a range is a mean over photon energy.", "The lowest plasmon is taken as the first energy at which ε₁ rises through zero with an ε₂ under 2, or under 5 if that zero is sharp. The strongest peak of energy loss can lie far higher. Over 8 eV ε₁ often grazes zero, so the plasmon can be many eV wide, and another zero could have counted. Its energy hasn't been tested against measurement."], "structure": {"cell": {"a": 8.474, "b": 3.788, "c": 5.986, "beta": 134.83}, "sites": [["Ru", "4i", 0.1976, 0, 0.5939], ["Rh", "2a", 0, 0, 0], ["Rh", "4i", 0.4047, 0, 0.203]], "relaxed_in": "r²SCAN", "starting_structure": "a calculated one from the Alexandria database"}, "values": {"unscreened_plasma_energy_of_free_electrons_eV": 7.71, "least_unscreened_plasma_energy_over_polarisations_eV": 7.48, "polarisation_of_plasmon_and_onset": "none, as they are those of the mean ε", "lowest_plasmon_eV": 9.54, "interband_onset_eV": null, "reflectance_percent": {"450 nm": 78, "550 nm": 80, "633 nm": 80, "650 nm": 80}, "permittivity_at_633_nm": {"ε1": -36, "ε2": 43}, "interband_ε2": {"0.5 eV": 207, "0.75 eV": 106, "1 eV": 73, "1.25 eV": 66, "1.5 eV": 59, "2 eV": 41, "3 eV": 19, "5 eV": 3.9}, "plasmonic_quality_−ε1/ε2_at_633_nm": 0.84, "colour_CIELAB": {"L*": 92, "a*": 0, "b*": 1, "C*": 2}, "sunlight_absorbed_by_an_opaque_piece_percent": 18, "daylight_through_a_10_nm_film_percent": 7, "width_of_hyperbolic_range_eV": 0.0, "absorption_of_a_small_sphere_in_water_um2_per_um3": {"400 to 700 nm": 5.6, "700 to 1350 nm": 1.5}, "mean_interband_ε2_from_800_to_2500_nm": 91}, "ground_state": {"method": "r²SCAN", "program": "dft", "energy_above_hull_meV_per_atom": 44, "magnetic_order": "none"}, "notes_on_the_results": {"notes": ["The free electrons' plasma energy is 7.71 eV (7.8 at 11° from a, 7.8 along b and 7.5 at 55° from c). With the transitions between bands, the lowest plasmon lies at 9.54 eV, where the mean ε₁ rises through zero and ε₂, with the free electrons' part, is 1.0.", "The mean ε₂ of the transitions between bands is already over 1 at 0.3 eV, the lowest energy that is looked at, so no onset is given. A clear window, in which it stays under 1 just above the plasmon, is looked for only where the plasmon lies under 5 eV.", "The absorption of a small sphere of it in water has no strong, clear peak between 0.5 and 5 eV, but rises to 57 μm² per μm³ by 5 eV. The sphere's plasmon needs ε₁ near −3.5 and a small ε₂.", "The remaining notes are on the crystal's structure and ground state.", "Another structure of this formula, one from our own calculations in space group P-3m1, lies 38 meV per atom below the crystal."]}, "run_times": {"this_property": ["r²SCAN single point with independent-particle optics (5 atoms, 864 k-points, 432-point k-mesh for the optics, 90 bands, k·p interpolation between the k-points): 85 s on 4 vCPUs (AMD EPYC)."]}}